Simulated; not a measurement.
{"formula": "Ti2BiAs", "space_group": "P6_3/mmc", "property": "Bader charges", "method": {"name": "r²SCAN, with Bader's analysis of the density", "program": "our DFT code", "known_error": "In our tests on over 100 crystals, our DFT code's and VASP's mean charges of an element differed by 0.01 e in the median, and by about 0.3 e at most, in perchlorates, where our DFT code's match a calculation with all the electrons."}, "notes": ["A Bader charge is not an oxidation state: in a salt it's usually smaller, and in an alloy it also counts how the atoms share the space.", "Our own script averages the atoms' charges, and gives any maximum of the density on a bond between two like atoms of a non-metal or metalloid to those atoms.", "Electrons between the atoms, as in an electride, count as an atom's unless the density has a maximum there.", "The values leave out spin–orbit coupling."], "structure": {"cell": {"a": 3.785, "c": 12.843}, "sites": [["Ti", "4f", "1/3", "2/3", 0.6014], ["Bi", "2c", "1/3", "2/3", 0.25], ["As", "2a", 0, 0, 0]], "relaxed_in": "r²SCAN", "starting_structure": "a calculated one from the Alexandria database"}, "values": {"mean_charges_e": {"Ti": 1.35, "Bi": -1.02, "As": -1.68}, "mean_basin_volumes_Å3": {"Ti": 11.3, "Bi": 31.8, "As": 25.2}}, "ground_state": {"method": "r²SCAN", "program": "our DFT code", "energy_above_hull_meV_per_atom": 29, "magnetic_order": "none"}, "run_times": {"this_property": ["Our DFT code, r²SCAN single point with Bader charges (8 atoms, 676 k-points): 23 s on 4 vCPUs (AMD EPYC)."]}}